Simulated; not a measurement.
{"formula": "GaAsS4", "space_group": "P2_1/c", "property": "refractive index and optical absorption", "method": {"name": "r²SCAN+rVV10 by independent particles, moved to HSE06's gap, without excitons, local fields, phonons or spin–orbit coupling", "program": "dft", "known_error": "In our tests on 54 crystals with direct gaps over 1.2 eV, it missed the refractive index measured below the gap by 3% on average, while Abbe numbers were about a quarter too high, and absorption near the edge was often only half the measured."}, "notes": ["Local fields would lower the index and the absorption most for light polarised perpendicular to its layers. In our tests on four layered semiconductors, that index less the one within the layers was 0.2 to 0.6 too high, so a large birefringence may be half the real one, and a small one many times too small or of the wrong sign.", "The onsets share the error of HSE06's gap. In our tests on 150 semiconductors to which it gave 1 to 4 eV, HSE06 missed the measured gap by 0.3 eV on average, and was up to about 1 eV too narrow in ionic ones.", "Coordinates of k are in the reciprocal axes of the conventional cell.", "The remaining notes are on the crystal's structure and ground state.", "The gap in r²SCAN+rVV10 is typically 20 to 30% too narrow, by our tests."], "structure": {"cell": {"a": 8.299, "b": 7.953, "c": 12.043, "beta": 133.14}, "sites": [["Ga", "4e", 0.1293, 0.0328, 0.3845], ["As", "4e", 0.1393, 0.2417, 0.6449], ["S", "4e", 0.2189, 0.7255, 0.9997], ["S", "4e", 0.2451, 0.011, 0.7772], ["S", "4e", 0.2504, 0.2284, 0.0261], ["S", "4e", 0.2807, 0.0297, 0.2825]], "relaxed_in": "r²SCAN+rVV10", "starting_structure": "a guess, made by putting other elements into another crystal's structure, and relaxing or resizing it with learned potentials"}, "values": {"refractive_index_at_long_wavelengths": 2.33, "electronic_permittivity": 5.44, "refractive_index_at_589_nm": 2.45, "refractive_index_at_589_nm_by_polarisation": {"at 63° from c": 2.37, "along b": 2.45, "at 19° from a": 2.54}, "birefringence_at_long_wavelengths": 0.146, "birefringence_at_589_nm": 0.17, "abbe_number": 14, "onset_of_direct_absorption_at_1_per_μm_eV": 3.2, "onset_above_band_gap_eV": 0.41, "onset_of_direct_absorption_at_10_per_μm_eV": 3.5, "direct_absorption_at_589_nm_per_μm": 0, "efficiency_of_an_ideal_solar_cell_0.5_μm_thick_by_direct_absorption_percent": 2.9}, "ground_state": {"method": "r²SCAN+rVV10", "program": "dft", "energy_above_hull_meV_per_atom": 75, "magnetic_order": "none"}, "notes_on_the_results": {"notes": ["Every transition is moved up by 0.82 eV, which makes the least direct gap 2.82 eV, as in HSE06. The band gap in HSE06 is 2.79 eV, and without phonons nothing is absorbed between the two.", "The transition across r²SCAN+rVV10's least direct gap, at a point near k = (0.09, 0, 0.1), is weak: its Kane energy 2|p|²/m is 0.01 eV, as a mean over polarisations. The first transition at that point whose mean Kane energy is 1 eV or more lies 0.91 eV higher.", "Direct absorption that is under 1 per μm, but can still matter in a thick piece, begins at the least direct gap of 2.82 eV.", "Some polarisation reaches 1 per μm at 3.11 eV, and at 3.30 eV all of them do, a spread of 0.19 eV. The first polarisation lies at 10° from c and the last along b, 90° apart.", "Up to 10 eV, the mean ε₂, smoothed by 0.1 eV, has peaks of 7.8 at 6.5 eV, 7.7 at 7.4 eV and 7.3 at 9.3 eV.", "Sunlight (AM1.5G) offers 3.2 mA/cm² above the band gap of 2.79 eV, of which a film 500 nm thick on a mirror, with no reflection at its front, absorbs 1.3. With only the radiative loss of a perfect absorber with that gap, a film's efficiency would be 2.9%."]}, "run_times": {"this_property": ["HSE06 single point with band energies (24 atoms, 3×3×3 k-mesh, bands at 9 k-points): 33 s on 32 vCPUs (AMD EPYC).", "r²SCAN+rVV10 single point with independent-particle optics (24 atoms, 36 k-points, 18-point k-mesh for the optics, 210 bands, k·p interpolation between the k-points): 42 s on 16 vCPUs (AMD EPYC).", "r²SCAN+rVV10 single point with independent-particle optics (24 atoms, 36 k-points, 1 k-point for the optics, 41 empty bands): 23 s on 16 vCPUs (AMD EPYC).", "Together these used 35 vCPU-minutes."]}}